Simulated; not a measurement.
{"formula": "CeRuH5", "space_group": "Immm", "property": "relaxed structure and formation energy", "method": {"name": "r²SCAN", "program": "dft", "known_error": "On compounds other than oxides and halides in our tests, it missed measured formation enthalpies by 0.06 eV per atom and volumes by 1.6% on average. Its competing phases and elements may have used any of our builds. Put on one zero, their energies agreed within 0.13 meV per atom in nine of ten, but about one magnetic run in fifty ended in another state."}, "notes": ["A learned potential took the relaxation's first steps, and DFT finished it. No distortion of lower symmetry was looked for, except any that an order of spins or orbitals brings, so the crystal may be unstable against one.", "The hull is built from a list of measured and predicted phases of these elements, in the same method. Most of those were relaxed by a learned potential and then loosely by DFT, which in a few left the potential's cell as it was.", "In our tests the cohesive energies of 22 transition metals missed by 0.4 eV per atom on average, and a compound carries its elements' errors in proportion.", "The states at the Fermi level are averaged over about 0.1 eV.", "The formation energy leaves out zero-point energy, which matters with so much hydrogen.", "A label such as H1 counts that element's sites, in the structure's order.", "The formation energy is relative to fcc Ce, hcp Ru and H₂ molecules.", "r²SCAN leaves the 4f electron of trivalent Ce at the Fermi level, which can make an insulator a metal. A partly filled 4f shell has several states in r²SCAN, and a calculation can end in one that is up to 0.1 eV per atom above the lowest.", "r²SCAN can give a metal moments that are too large, or that the real one lacks, and can choose the wrong order.", "The moment on Ce is the spin alone, without the orbital moment, which opposes the spin and is usually larger."], "caution": "Some of these results are doubtful; see the notes after them.", "values": {"formation_energy_eV_per_atom": -0.442, "energy_above_hull_meV_per_atom": 48, "cohesive_energy_eV_per_atom": 3.58, "band_gap_eV": 0.0, "states_at_fermi_level_per_eV_per_atom": 0.48, "unenhanced_sommerfeld_coefficient_mJ_per_K2_per_mol_of_atoms": 1.14, "density_g_per_cm3": 6.4, "volume_Å3_per_atom": 9.12, "magnetic_order": "ferrimagnetic", "kind_of_order_is_decided_in_this_method": false, "net_moment_μB_per_formula_unit": 0.08, "dimensions_of_bonding": 3, "is_polar": false, "nearest_neighbours_Å": {"Ru–H": 1.69, "Ce–H": 2.5}, "neighbours": {"Ce": "14 H (2 at 2.50, 8 at 2.51 and 4 at 2.62 Å), 6 Ru (4 at 3.11 and 2 at 3.44 Å) and 2 Ce at 3.72 Å", "Ru": "6 H (4 at 1.69 and 2 at 1.86 Å) and 6 Ce (4 at 3.11 and 2 at 3.44 Å) [RuH₆ octahedron, uneven bonds, angles 85 to 95°]", "H1": "2 Ru at 1.86 Å (180° apart) and 2 Ce at 2.50 Å", "H2": "1 Ru at 1.69 Å and 3 Ce (2 at 2.51 and 1 at 2.62 Å)"}, "shortest_distances_of_other_pairs_Å": {"Ru–Ru": 3.72}, "lowest_mixture_of_other_formulas": [{"formula": "CeRuH4", "space_group": "Cmcm", "share_of_atoms": 0.857, "formation_energy_eV_per_atom": -0.516, "structure_is_from": "Alexandria"}, {"formula": "H2", "share_of_atoms": 0.143}], "energy_above_that_mixture_meV_per_atom": 1}, "structure": {"cell": {"a": 3.72, "b": 4.991, "c": 6.879}, "sites": [["Ce", "2a", 0, 0, 0], ["Ru", "2c", 0.5, 0.5, 0], ["H", "2d", 0.5, 0, 0.5], ["H", "8l", 0, 0.2497, 0.3343]], "relaxed_in": "r²SCAN", "before_relaxation": {"source": "a calculated one from the Alexandria database", "space_group": "Immm", "cell": {"a": 3.771, "b": 4.869, "c": 6.728}, "sites": [["Ce", "2a", 0, 0, 0], ["Ru", "2c", 0.5, 0.5, 0], ["H", "2d", 0.5, 0, 0.5], ["H", "8l", 0, 0.2602, 0.3302]]}}, "notes_on_the_results": {"notes": ["Through its 14 H, Ce shares faces with 2 Ce and 4 Ru, edges with 8 Ce and 2 Ru, and corners with 2 Ce. Through its 6 H, Ru shares faces with 4 Ce, edges with 2 Ce, and corners with 2 Ru (Ru–H–Ru 180°).", "The crystal lies 48 meV per atom above another structure of this formula, one built by analogy with a form of CeCoH₅, in space group Cc. That structure has a formation energy of −0.490 eV per atom and 9.9 Å³ per atom, and is listed with 14 atoms in its primitive cell. On its own mesh of k-points, that structure's gap is 0.7 eV in r²SCAN (a full calculation may find another magnetic order, and a gap that differs by about 1 eV).", "The relaxed crystal is itself among the listed phases, one from Alexandria.", "The magnetic order is undecided, since the lowest states are too close to rank with confidence."]}, "run_times": {"relaxation_and_ground_state": ["The learned potential PET-MAD, first guess at the structure, which DFT may not use (7 atoms): 18 s on 4 vCPUs (Intel Xeon).", "r²SCAN single point, 5 runs: from 4 s (7 atoms, 144 k-points, spin-polarised) to 3.8 min (14 atoms, 1,024 k-points, spin-polarised) on 4 vCPUs, summing to 6.4 min.", "r²SCAN single point, 2 runs (28 atoms, 512 k-points, spin-polarised): 62 s to 2.3 min each on 16 vCPUs (Intel Xeon).", "r²SCAN single point (28 atoms, 192 k-points, spin-polarised, light settings): 4 s on one H100 GPU.", "r²SCAN relaxation (7 atoms, 600 k-points, spin-polarised, 8 steps): 91 s on 4 vCPUs (Intel Xeon 6975P-C).", "r²SCAN relaxation (7 atoms, 1,536 k-points, spin-polarised, 6 steps): 23 s on one H100 GPU.", "r²SCAN relaxation (28 atoms, 162 k-points, spin-polarised, 5 steps): 2.6 min on 32 vCPUs (AMD EPYC).", "r²SCAN relaxation, 2 runs (14 atoms, spin-polarised): 2.2 min (320 k-points, 4 steps) and 4.8 min (720 k-points, 7 steps) on 16 vCPUs (AMD EPYC).", "r²SCAN single point, 7 runs (spin-polarised): from 18 s (7 atoms, 768 k-points, light settings) to 3.5 min (14 atoms, 288 k-points, light settings) on 4 vCPUs (Intel Xeon), summing to 10 min.", "r²SCAN single point, 2 runs (28 atoms, spin-polarised): 14 s (192 k-points, light settings) and 4.5 min (384 k-points) on one H100 GPU.", "r²SCAN single point, 3 runs (spin-polarised): from 63 s (14 atoms, 720 k-points) to 5.5 min (28 atoms, 384 k-points) on 16 vCPUs (AMD EPYC), summing to 9.1 min.", "r²SCAN relaxation, 2 runs (28 atoms, 162 k-points, spin-polarised): 38 s (4 steps) and 52 s (6 steps) on 16 vCPUs (AMD EPYC).", "r²SCAN relaxation (14 atoms, 320 k-points, spin-polarised, 5 steps): 68 s on 4 vCPUs (Intel Xeon 6975P-C).", "r²SCAN relaxation (14 atoms, 1,024 k-points, spin-polarised, 5 steps): 7 s on one H100 GPU.", "r²SCAN single point with band energies, 2 runs (28 atoms, 512 k-points, spin-polarised): 53 s (bands at 51 k-points) and 58 s (bands at 276 k-points) on 16 vCPUs (AMD EPYC).", "Together these used 8.8 vCPU-hours and 5.3 min of an H100."]}}